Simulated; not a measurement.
{"formula": "Cu2HgI4", "space_group": "P-42m", "property": "Pockels effect", "method": {"name": "r²SCAN perturbation theory for χ⁽²⁾, the Raman tensors and the Born charges, and r²SCAN+rVV10 finite displacements for the vibrations at Γ, in a clamped cell at 0 K and at low optical frequency", "program": "The DFT code, with our own scripts for combining those by Veithen, Gonze and Ghosez's formula", "known_error": "The error of these figures isn't known, since our tests against measurement counted no such run."}, "notes": ["Copper's filled 3d levels lie too high in r²SCAN, which often makes the gap far too narrow, so the electrons' response may be several times too large.", "A direction in square brackets is a lattice vector's.", "The values leave out spin–orbit coupling.", "The remaining notes are on the crystal's structure and ground state.", "r²SCAN binds monovalent Cu in halides too weakly against divalent Cu and the metal, by 0.3 to 0.5 eV for each Cu atom in our tests against measurement. So it makes the real CuCl, CuBr and CuI unstable, and halides with less Cu too stable.", "r²SCAN+rVV10 puts Cu's and Ag's filled d levels too high, so such a compound's gap is typically 1 to 2 eV too narrow, and can close.", "With spin–orbit coupling a gap in r²SCAN+rVV10 is usually too narrow, so it needn't be nearer the real one than the gap without."], "caution": "Some of these results are doubtful; see the notes after them.", "structure": {"cell": {"a": 6.037, "c": 6.227}, "sites": [["Cu", "2e", 0.5, 0, 0], ["Hg", "1b", 0.5, 0.5, 0.5], ["I", "4n", 0.2308, 0.2308, 0.2371]], "relaxed_in": "r²SCAN+rVV10", "starting_structure": "a calculated one from the Materials Project"}, "values": {"largest_r_pm_per_V": null, "largest_n3r_pm_per_V": null, "largest_n3r_over_the_permittivity_along_the_field_pm_per_V": null}, "ground_state": {"method": "r²SCAN+rVV10", "program": "dft", "energy_above_hull_meV_per_atom": 10, "magnetic_order": "none"}, "notes_on_the_results": {"notes": ["This run failed a check, so its figures are only in these notes, as calculated, and aren't given as values. In r²SCAN+rVV10 the least direct gap is only 0.66 eV, under our limit of 0.7 eV, below which a response of third order depends strongly on the gap, and may not be converged.", "The electrons' response keeps r²SCAN's own gap, which is about 0.6 eV on its k-mesh, though a mesh can miss the band edges. The cell is clamped, as above its acoustic resonances, so the part that a piezoelectric strain adds is left out.", "r in pm/V, with its electrons' and its ions' parts in brackets, and x, y and z along a, b and c: r₄₁ = +13.6 (+7.84, +5.78), r₆₃ = +12.8 (+8.38, +4.46), and symmetry gives the rest.", "The largest coefficient for any polarisation of the light and direction of the field is 15.4 pm/V, for light polarised along [111] and a field at θ = 57° from z and φ = 45° from x. The clamped permittivity along that field is 9.57.", "Of that coefficient, taken as positive, the electrons give +9.24 pm/V and the ions +6.20. The ions' largest parts come from the vibrations at 32 cm⁻¹ (+2.13 pm/V, with its kinetic energy 42% on Hg, 41% on I and 18% on Cu), 118 cm⁻¹ (+1.77 pm/V, with 48% on I, 30% on Hg and 22% on Cu) and 40 cm⁻¹ (+1.73 pm/V, with 53% on I and 45% on Hg).", "The electrons' refractive index n at low frequency is 2.536 for light polarised across c and 2.622 along it. A field E changes the refractive index n by −n³rE/2.", "The product n³r reaches 261 pm/V, for about the same light and field as r.", "The ratio of n³r to the clamped permittivity along the field reaches 27.5 pm/V, for about the same light and field as r."]}, "run_times": {"this_property": ["r²SCAN DFPT Raman tensors and χ⁽²⁾ with their ground state (7 atoms, 4×4×4 k-mesh, 9×9×9 k-mesh for the density and further k-points of its own for the field's response): 15 min on 16 vCPUs (Intel Xeon).", "r²SCAN+rVV10 finite-difference Γ-point phonons with their ground state (7 atoms, 180 k-points): 97 s on 16 vCPUs (Intel Xeon).", "r²SCAN DFPT permittivity and Born charges with their ground state (7 atoms, 180 k-points, 8×8×8 k-mesh for the density and further k-points of its own for the field's response): 67 s on 16 vCPUs (Intel Xeon).", "Together these used 4.7 vCPU-hours."]}}